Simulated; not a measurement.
{"formula": "RbRu(HF2)F4", "space_group": "P1", "property": "refractive index and optical absorption", "method": {"name": "r²SCAN by independent particles, moved to HSE06's gap, without excitons, local fields, phonons or spin–orbit coupling", "program": "dft", "known_error": "We have no test on magnets, and in our tests on 54 other crystals with direct gaps over 1.2 eV, it missed the refractive index measured below the gap by 3% on average."}, "notes": ["The onsets share the error of HSE06's gap. In our one test on a magnet of a 4d or 5d metal HSE06's gap was about 2 eV wider than the measured one, and in 44 magnetic insulators of 3d metals it missed by 0.7 eV on average.", "The remaining notes are on the crystal's structure and ground state.", "r²SCAN can choose the wrong magnetic order, or give one to a crystal that really has none."], "caution": "Some of these results are doubtful; see the notes after them.", "structure": {"cell": {"a": 5.035, "b": 5.38, "c": 5.79, "alpha": 81.3, "beta": 83.8, "gamma": 62.48}, "sites": [["Rb", "1a", 0, 0, 0], ["Ru", "1a", 0.5387, 0.6166, 0.5256], ["H", "1a", 0.5315, 0.1225, 0.5228], ["F", "1a", 0.128, 0.8341, 0.4826], ["F", "1a", 0.4492, 0.4702, 0.835], ["F", "1a", 0.5382, 0.2961, 0.3917], ["F", "1a", 0.5344, 0.9389, 0.6587], ["F", "1a", 0.6173, 0.7673, 0.2147], ["F", "1a", 0.9445, 0.3999, 0.5761]], "relaxed_in": "r²SCAN", "starting_structure": "a calculated one from the Alexandria database"}, "values": {"refractive_index_at_long_wavelengths": 1.53, "electronic_permittivity": 2.35, "refractive_index_at_589_nm": 1.55, "refractive_index_at_589_nm_by_polarisation": {"at 33° from b": 1.48, "at 49° from c": 1.57, "at 51° from a": 1.6}, "birefringence_at_long_wavelengths": 0.11, "birefringence_at_589_nm": 0.119, "abbe_number": null, "onset_of_direct_absorption_at_1_per_μm_eV": 4.01, "onset_above_band_gap_eV": 1.29, "onset_of_direct_absorption_at_10_per_μm_eV": 6.0, "direct_absorption_at_589_nm_per_μm": 0, "efficiency_of_an_ideal_solar_cell_0.5_μm_thick_by_direct_absorption_percent": 0.4}, "ground_state": {"method": "r²SCAN", "program": "dft", "energy_above_hull_meV_per_atom": 32, "magnetic_order": "antiferromagnetic", "kind_of_order_is_decided_in_this_method": false}, "notes_on_the_results": {"notes": ["Every transition is moved up by 1.85 eV, which makes the least direct gap 2.72 eV, as in HSE06. That is also its band gap.", "The transition across r²SCAN's least direct gap is forbidden or nearly so: its Kane energy 2|p|²/m is under 0.01 eV. No transition at that point up to 3.0 eV higher has a mean Kane energy of 1 eV.", "Direct absorption that is under 1 per μm, but can still matter in a thick piece, begins at the least direct gap of 2.72 eV.", "Some polarisation reaches 1 per μm at 3.72 eV, and each has done so by 5.82 eV. But they don't all reach it at once until 6.00 eV.", "Up to 10 eV, the mean ε₂, smoothed by 0.1 eV, has 6 peaks, of which the lowest in energy and the most prominent are 0.30 at 4.1 eV, 2.5 at 6.4 eV, 2.7 at 9.0 eV and 3.0 at 9.5 eV.", "The mean index rises by 0.0141 from 656 to 486 nm, for an Abbe number of 39.0, which doesn't count, since the crystal absorbs at or near those wavelengths.", "Sunlight (AM1.5G) offers 3.8 mA/cm² above the band gap of 2.72 eV, of which a film 500 nm thick on a mirror, with no reflection at its front, absorbs 0.2. With only the radiative loss of a perfect absorber with that gap, a film's efficiency would be 0.4%. That is as uncertain as the absorption near the edge.", "The shift exceeds the gap that it corrects, so the strength of the absorption near the edge is uncertain. Where that absorption is strong, the index is uncertain too, even at long wavelengths. In a magnet one shift for all transitions is crude, and those within an ion's own shell, which colour many such crystals, are missing.", "The remaining notes are on the crystal's structure and ground state.", "The magnetic order is undecided, since the lowest states are too close to rank with confidence.", "The gap depends on the order: in r²SCAN and on the same k-points, another state, with a net moment of 2.0 μB per formula unit, has a gap that is 0.12 eV narrower.", "Without a U, the gap in r²SCAN of a compound with moments on an open d shell can be several times too narrow.", "The ground state leaves out spin–orbit coupling, which is strong on Ru, and can change or remove the moments, and with them the order and any gap."]}, "run_times": {"this_property": ["HSE06 single point with band energies (18 atoms, 24 k-points, bands at 4 k-points, spin-polarised): 57 s on 16 vCPUs (Intel Xeon).", "r²SCAN single point with independent-particle optics (18 atoms, 144 k-points, 36-point k-mesh for the optics, 136 bands, k·p interpolation between the k-points, spin-polarised): 34 s on 16 vCPUs (AMD EPYC).", "r²SCAN single point with independent-particle optics (18 atoms, 144 k-points, 1 k-point for the optics, 34 empty bands, spin-polarised): 42 s on 16 vCPUs (Intel Xeon).", "Together these used 35 vCPU-minutes."]}}